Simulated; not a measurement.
{"formula": "KCu2H3S2O10", "space_group": "C2/m", "property": "magnetic ground state among collinear orders", "method": {"name": "r²SCAN", "program": "dft", "known_error": "On insulators without a U in our tests, it told rightly whether a magnet has a net moment or is an antiferromagnet in 124 of 135, missed measured ordered moments by 0.4 μB on average, and gave an order to 9 of 22 that really have none. Its competing phases and elements may have used one too. Put on one zero, their energies agreed within 0.13 meV per atom in nine of ten, but about one magnetic run in fifty ended in another state."}, "notes": ["The moments are spins alone, and a site's is that within a sphere whose radius is about 0.4 of its atom's shortest bond.", "A label such as O4 counts that element's sites, in the structure's order."], "caution": "Some of these results are doubtful; see the notes after them.", "values": {"magnetic_order": "antiferromagnetic", "kind_of_order_is_decided_in_this_method": true, "net_moment_μB_per_formula_unit": 0.0, "site_moments_μB": {"Cu": [0.71, -0.71], "O4": [0.05, -0.05]}, "list_of_orders": [{"order": "the ground state's order (spins opposed in all of the Cu–Cu pairs at 3.12 Å, all at 4.48 Å and all at 6.84 Å)", "energy_meV_per_magnetic_atom": -2.2}, {"order": "spins opposed in all of the Cu–Cu pairs at 3.12 Å, all at 4.48 Å and none at 6.84 Å", "energy_meV_per_magnetic_atom": -2.0}, {"order": "spins opposed in all of the Cu–Cu pairs at 3.12 Å, none at 4.48 Å and all at 6.84 Å", "energy_meV_per_magnetic_atom": -0.6}, {"order": "spins opposed in half of the Cu–Cu pairs at 3.12 Å, half at 4.48 Å and half at 6.84 Å", "energy_meV_per_magnetic_atom": -0.6}, {"order": "parallel spins", "energy_meV_per_magnetic_atom": 0}]}, "structure": {"cell": {"a": 8.958, "b": 6.248, "c": 7.71, "beta": 118.23}, "sites": [["K", "2a", 0, 0, 0], ["Cu", "4f", 0.25, 0.25, 0.5], ["H", "2c", 0, 0, 0.5], ["H", "4i", 0.202, 0, 0.7152], ["S", "4i", 0.4211, 0, 0.2115], ["O", "4i", 0.1531, 0, 0.5718], ["O", "4i", 0.3138, 0, 0.9993], ["O", "4i", 0.318, 0, 0.315], ["O", "8j", 0.031, 0.3041, 0.2699]], "relaxed_in": "r²SCAN", "starting_structure": "a calculated one from the Materials Cloud three-dimensional crystals database, as copied in the data set Massive Atomic Diversity"}, "ground_state": {"method": "r²SCAN", "program": "dft", "energy_above_hull_meV_per_atom": 0}, "notes_on_the_results": {"notes": ["By their coarse meshes of k-points, the list's energies can be several meV off.", "Spins are opposed in all of the Cu–Cu pairs at 3.12 Å and in all at 4.48 Å. The spins form alternating (110) layers, 2.4 Å apart.", "This is the lowest state found from 11 collinear starts. The list's distances and energies, per Cu, are from rougher runs with fewer k-points, on the structure relaxed from parallel spins. With the full k-points, and relaxed only where that promised a gain, this state lies 2.2 meV per Cu below parallel spins. Relaxing this order promised next to no gain, so its structure is the one to which the parallel start relaxed. In rougher runs, whose k-points may differ, another magnetic order has nearly the lowest one's energy, and a gap in r²SCAN that is about 0.3 eV narrower. The list leaves out further states, from −0.5 up.", "Without a U, the gap in r²SCAN of a compound with moments on an open d shell can be several times too narrow."]}}